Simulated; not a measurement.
{"formula": "ZnSi23", "space_group": "Pm-3n", "property": "orbital make-up of the electronic states", "method": {"name": "r²SCAN, with Löwdin's projections of the states", "program": "our DFT code", "known_error": "In our tests on 61 crystals, our DFT code and VASP agreed within 0.05 eV on a centre and 1 point on a share nine times in ten, but another choice of orbitals often changes a share by 10 to 60% of itself, and typically moves a centre by 0.1 eV, or by 0.3 for an early metal's d and 0.7 for a metal's p."}, "notes": ["Our DFT code projects the states on free atoms' orbitals, made orthogonal by Löwdin's method, and our own script averages over energy, so counts and shares are approximate.", "A shell's centre is the mean energy of the middle 80% of its filled states, over all its element's atoms, and its marks are the means around their 10% and 90% points. Its count includes its share of the bonds, so a formally empty shell has one too.", "In our tests against measurement (in arXiv:1505.05245 and arXiv:2007.11150), r²SCAN put the d states of Zn and Cd 1.6 to 3.2 eV too high.", "Energies are from the valence-band top, and states are counted down to −17 eV. A shell may have gaps between its marks, so its centre is a mean and needn't be a level. Weight in a distant band can pull a mark far out, and the centre too.", "The shares of the highest filled and the lowest empty state are means over any states that are degenerate with them. Those within 0.3 eV can differ, since a flatter band nearby can outweigh that state."], "caution": "Some of these results are doubtful; see the notes after them.", "structure": {"cell": {"a": 10.199}, "sites": [["Zn", "2a", 0, 0, 0], ["Si", "6c", 0.25, 0, 0.5], ["Si", "16i", 0.1834, 0.1834, 0.1834], ["Si", "24k", 0, 0.3078, 0.1172]], "relaxed_in": "r²SCAN", "starting_structure": "a calculated one from the Alexandria database"}, "values": {"filled_shells": {"Zn 3d": {"electrons_per_atom": 10.0, "centre_eV": -6.48, "lower_mark_eV": -6.6, "upper_mark_eV": -6.4}, "Si 3p": {"electrons_per_atom": 2.8, "centre_eV": -3.26, "lower_mark_eV": -8.2, "upper_mark_eV": -0.9}}, "shares_within_0.3_eV_of_the_valence_band_top_percent": {"Si 3p": 51, "the rest": 49}, "shares_within_0.3_eV_of_the_conduction_band_bottom_percent": {"Si 3p": 79, "the rest": 20}, "shares_of_the_highest_filled_state_percent": {"Si 3p": 51, "the rest": 49}, "shares_of_the_lowest_empty_state_percent": {"Si 3p": 84, "the rest": 16}}, "ground_state": {"method": "r²SCAN", "program": "our DFT code", "energy_above_hull_meV_per_atom": 124, "magnetic_order": "none"}, "notes_on_the_results": {"notes": ["The rest of the states lies in shells that aren't named, such as most elements' outer s, or in no orbital, as between the atoms. At the valence-band top it is so large that the named shells are a poor description. Most metals' empty p shells aren't projected on, so their neighbours' counts and shares take in part of that weight.", "The remaining notes are on the crystal's structure and ground state.", "At its size, the gap in r²SCAN is typically 20 to 40% too narrow, by our tests, and can be under half the real one."]}, "run_times": {"this_property": ["Our DFT code, r²SCAN single point with density of states (48 atoms, 3×3×3 k-mesh, 6×6×6 k-mesh for the density of states): 43 s on 16 vCPUs (AMD EPYC)."]}}